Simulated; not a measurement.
{"step": "CCHCHCHCCHC* → CCHCCHCHCC* + H*", "face": "Ru(10-11)", "about": "Part of a network of reactions for the thermal atomic layer deposition of Ru on itself. The slab was cut from the crystal at rev-vdW-DF2's lattice (a = 2.711, c = 4.276 Å), and is 6.5 Å thick, with its lowest 50% of atoms held. In rev-vdW-DF2 its surface energy is 10% above that of the lowest face that was tried, (0001). In rev-vdW-DF2's tests of this slab with Cl, CO and an adatom, a finer k-mesh than the energies' moved an energy of adsorption by up to 0.02 eV (1.0%), a wider cell (where the site was the same) by 0.008 eV (0.4%), and more held layers by 0.09 eV (4.8%), where the percentages are of those energies' mean size.", "method": "Plane-wave PAW DFT in our DFT code. rev-vdW-DF2 made the structures and vibrations, from starts that learned potentials proposed, and r²SCAN+rVV10, optB88-vdW and RPBE are single points on those structures. optB88-vdW is close kin to rev-vdW-DF2, so their agreement shows little, and RPBE has no dispersion, so it binds large fragments too weakly. A star marks what is adsorbed. Each fragment is alone in its cell on a clean face, where a film that grows is crowded and rough. Energies are electronic, with no zero-point energy unless they say so. The slab is Ru56, with its lowest 28 atoms held, in a cell of 0.93 nm² by 25 Å, with a dipole correction. Its k-mesh is 2×2 shifted for structures and 3×3 for energies, which are extrapolated from a Gaussian smearing of 0.2 eV. Each energy had a search for lower electronic states. rev-vdW-DF2's also tested for a magnet, and the other methods have spin only where it found one. Wavenumbers are with the slab held still, so by the reduced mass the stretch of a bond to one of its atoms is too low, by up to about half where that atom is much the lighter. Reactants and products are each at their lowest found, and apart, from runs that aren't among those timed here. Atoms count as bonded within 1.22 times the sum of their covalent radii plus 0.1 Å, and hollows of different stacking aren't told apart.", "search": "The learned potential PET-MAD began 18 scans and 40 guesses with the bonds half made, and refined the lowest, which it also tried at 24 other places. Another learned potential climbed from 32 copies of the lowest tops. DFT tried 3 of the lowest paths, and a lower one may exist. Moves between sites and conformers are taken to be faster than the step. One calculator jumped between all these structures, which is the likely cause of any warning on its trajectory's energy.", "known_errors": ["Against 15 barriers of small molecules on Ru, Rh, Ir and NiAl, derived from measurements (three are those of functionals that match molecular beams, one of them RPBE), the mean absolute error was 0.41 eV (46% of the mean size) in rev-vdW-DF2, 0.50 (55%) in r²SCAN+rVV10, 0.35 (39%) in optB88-vdW and 0.16 (18%) in RPBE. On average rev-vdW-DF2 put the 7 from the gas 0.56 eV (77%) too low, the 5 splittings on the surface 0.29 eV (31%) too low and the 3 recombinations 0.28 eV (22%) too high. In rev-vdW-DF2, 29 differences between them of over 0.2 eV (0.87 on average) were 58% off, and 86% had the right sign. So rev-vdW-DF2 missed our pass mark (0.2 eV and 25%, with differences under 50% off and 85% right in sign). RPBE met it. Trends between faces are barely tested. No measured case had a halogen, a precursor or a large ligand, or was on Mo or a silicide.", "A random 162 steps were searched again on PET-MAD alone, about three times as hard and from another seed. In rev-vdW-DF2 its top was over 0.1 eV lower (about 14% of a typical barrier) in 24, and that much higher in 11. Only 10 of the lower ones were converged saddles that lead to the products, and those were at most 0.5 eV lower.", "As a test of the program alone, VASP made r²SCAN+rVV10 single points on the same structures for 1099 steps of smaller fragments without spin. Its barriers differed from our DFT code's by a mean 0.004 eV (0.6% of their mean size), and by at most 0.03."], "outcome": "The top is a saddle that was converged on DFT's forces, with a negative curvature along its mode. DFT relaxations from its two sides gave the structures before and after it. Those could stop at 0.05 eV/Å, so either may be a shelf and no true minimum.", "top_above_the_reactants_eV": {"rev-vdW-DF2": 0.89, "r²SCAN+rVV10": 0.88, "optB88-vdW": 0.95, "RPBE": 0.98, "range": "0.10 eV, 11% of their mean size (0.07 eV without RPBE)"}, "reaction_energy_eV": {"rev-vdW-DF2": 0.11, "r²SCAN+rVV10": 0.07, "optB88-vdW": 0.15, "RPBE": 0.16, "range": "0.09 eV, 73% of their mean size (0.08 eV without RPBE)", "signs": "agree"}, "rates": {"about": "By transition-state theory, at kT/h over the highest in free energy of the top and the two sides, with no tunnelling, diffusion or count of equivalent paths. Where two fragments meet, a constant is per site, and is to be multiplied by both coverages. The adsorbate's atoms vibrate harmonically on a rigid slab, with imaginary modes and those under 50 cm⁻¹ raised to that, which understates the entropy of what is loosely bound.", "°C": [200, 300, 400], "forward": {"rev-vdW-DF2_zero_point_change_to_the_top_eV": -0.16, "rev-vdW-DF2_prefactor_over_the_top_at_300_°C_per_s": "1.3e+13", "log10_rate_constant_per_s": {"rev-vdW-DF2": [5.3, 6.7, 7.8], "r²SCAN+rVV10": [5.4, 6.8, 7.8], "optB88-vdW": [4.7, 6.2, 7.3], "RPBE": [4.3, 5.9, 7.0], "range": [1.1, 0.9, 0.8], "range_without_RPBE": [0.7, 0.6, 0.5]}}, "backward": {"rev-vdW-DF2_zero_point_change_to_the_top_eV": -0.02, "rev-vdW-DF2_prefactor_over_the_top_at_300_°C_per_s": "1.0e+13", "log10_rate_constant_per_s": {"rev-vdW-DF2": [4.9, 6.3, 7.4], "r²SCAN+rVV10": [4.5, 6.0, 7.1], "optB88-vdW": [4.6, 6.1, 7.2], "RPBE": [4.4, 5.9, 7.0], "range": [0.5, 0.4, 0.4], "range_without_RPBE": [0.4, 0.3, 0.3]}}}, "in_rev-vdW-DF2": {"apart": {"CCHCHCHCCHC*": "C to 3 Ru (×2); C to 1 Ru (×4); C to 4 Ru", "CCHCCHCHCC*": "C to 4 Ru; C to 2 Ru (×2); C to 1 Ru (×3); C to 3 Ru", "H*": "H to 3 Ru"}, "along_the_path": {"before": {"eV_against_the_top_on_the_structures_mesh": -0.77, "parting_C9–H10_Å": 1.1, "bonded": "C to 4 Ru (×2); C to 1 Ru (×3); C to 2 Ru (×2)"}, "top": {"eV_against_the_top_on_the_structures_mesh": 0.0, "parting_C9–H10_Å": 1.69, "bonded": "C to 4 Ru (×2); C to 1 Ru (×3); C to 2 Ru (×2); H to 1 Ru"}, "after": {"eV_against_the_top_on_the_structures_mesh": -0.54, "parting_C9–H10_Å": 2.62, "bonded": "C to 4 Ru (×2); C to 1 Ru (×3); C to 2 Ru (×2); H to 3 Ru"}}, "at_the_top": {"bonds_to_the_slab_Å": {"C1–Ru(s)": [2.05, 2.13, 2.2, 2.27], "C2–Ru(s)": [2.23], "C4–Ru(s)": [2.14, 2.21], "C5–Ru(s)": [2.29], "C7–Ru(s)": [2.2], "C9–Ru(s)": [2.1, 2.17], "H10–Ru(s)": [1.68], "C11–Ru(s)": [1.95, 2.0, 2.42, 2.53]}, "own_bonds_Å": {"C1–C2": 1.44, "C2–C4": 1.46, "C4–C5": 1.47, "C5–C7": 1.43, "C7–C9": 1.42, "C9–C11": 1.39}, "bader_charge_e": -1.59, "bader_charges_e": {"C1": -0.56, "C2": -0.07, "C4": -0.25, "C5": -0.09, "C7": -0.05, "C9": -0.26, "C11": -0.41}, "work_function_eV": {"clean": 5.2, "with_it": 4.54}, "d_band_centre_of_the_bonded_atoms_when_clean_eV": -1.38, "largest_move_of_a_slab_atom_Å": 0.2, "wavenumbers_cm-1": "889i 195 218 231 285 294 346 374 408 426 436 477 493 518 568 589 765 803 835 890 987 1053 1083 1145 1181 1284 1333 1369 1415 1738 2944 3010 3086", "structure_Å": "C1 0.00 0.00 0.90; C2 0.72 0.84 1.82; H3 0.17 1.43 2.56; C4 2.14 1.11 1.63; C5 2.58 2.36 2.26; H6 1.80 2.93 2.79; C7 3.88 2.95 2.30; H8 4.03 3.90 2.82; C9 4.91 2.34 1.53; H10 6.36 3.21 1.47; C11 4.86 1.08 0.97; Ru(s) 1.11 1.48 -0.29; Ru(s) 1.10 -1.29 -0.26; Ru(s) -1.52 -1.25 0.07; Ru(s) -1.49 1.47 0.02; Ru(s) 3.33 0.07 0.19; Ru(s) 3.33 2.92 0.17; Ru(s) 6.06 2.86 -0.14; Ru(s) 6.00 0.05 -0.25"}}, "run_times": ["a search for a fragment's poses with the learned potential PET-MAD (67 atoms): 489 s on 16 vCPUs (AMD EPYC).", "a search for a step's saddles with the learned potential PET-MAD (67 atoms): 612 s on 16 vCPUs (AMD EPYC).", "rev-vdW-DF2 search for a saddle and its ends in our DFT code, with the learned potential PET-MAD choosing the steps (67 atoms): 847 s on 16 vCPUs (Intel Xeon).", "rev-vdW-DF2 relaxation of a slab in our DFT code (56 atoms): 27 s on 16 vCPUs (AMD EPYC).", "rev-vdW-DF2 single point on a slab in our DFT code, with a search for lower electronic states, 3 runs (56 to 67 atoms): 19 to 386 s each on 16 vCPUs (AMD EPYC).", "r²SCAN+rVV10 single point on a slab in our DFT code, with a search for lower electronic states, 2 runs (56 to 67 atoms): 107 to 130 s each on 16 vCPUs (AMD EPYC).", "optB88-vdW single point on a slab in our DFT code, with a search for lower electronic states, 2 runs (56 to 67 atoms): 60 to 68 s each on 16 vCPUs (AMD EPYC, Intel Xeon).", "RPBE single point on a slab in our DFT code, with a search for lower electronic states, 2 runs (56 to 67 atoms): 29 to 88 s each on 16 vCPUs (AMD EPYC, Intel Xeon).", "searches for saddles and their ends with a learned potential, and not DFT (67 atoms): 22 s on one shared H100.", "rev-vdW-DF2 force constants of an adsorbate by finite differences in our DFT code, 2 runs (67 atoms): 701 to 970 s each on 16 vCPUs (Intel Xeon)."]}